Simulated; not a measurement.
{"step": "SiCl2I* → SiClI* + Cl*", "face": "CoSi(100)", "about": "Part of a network of reactions for the thermal atomic layer deposition of CoSi on itself. The slab was cut from the crystal at rev-vdW-DF2's lattice (a = 4.419 Å), and is 7.5 Å thick, with its lowest 50% of atoms held and Co and Si outermost. In rev-vdW-DF2 it had the lowest surface energy, by only 1 to 3%, of 29 endings of 6 low-index faces that aren't polar, each in its smallest cell, at chemical potentials midway between those of the film's equilibria with its two neighbouring solids. In rev-vdW-DF2's tests of this slab with Cl, CO and an adatom, a finer k-mesh than the energies' moved an energy of adsorption by up to 0.008 eV (0.5%), a wider cell (where the site was the same) by 0.005 eV (0.3%), and more held layers by 0.01 eV (0.7%), where the percentages are of those energies' mean size. The clean slab has no moment in rev-vdW-DF2, but r²SCAN+rVV10 has a magnetic state that is 20 meV an atom lower, which isn't used.", "method": "Plane-wave PAW DFT in our DFT code. rev-vdW-DF2 made the structures and vibrations, from starts that learned potentials proposed, and r²SCAN+rVV10, optB88-vdW and RPBE are single points on those structures. optB88-vdW is close kin to rev-vdW-DF2, so their agreement shows little, and RPBE has no dispersion, so it binds large fragments too weakly. A star marks what is adsorbed. Each fragment is alone in its cell on a clean face, where a film that grows is crowded and rough. Energies are electronic, with no zero-point energy unless they say so. The slab is Co48Si48, with its lowest 48 atoms held, in a cell of 1.17 nm² by 25 Å, with a dipole correction. Its k-mesh is 2×2 shifted for structures and 3×3 for energies, which are extrapolated from a Gaussian smearing of 0.2 eV. Each energy had a search for lower electronic states. rev-vdW-DF2's also tested for a magnet, and the other methods have spin only where it found one. Wavenumbers are with the slab held still, so by the reduced mass the stretch of a bond to one of its atoms is too low, by up to about half where that atom is much the lighter. Reactants and products are each at their lowest found, and apart, from runs that aren't among those timed here. Atoms count as bonded within 1.22 times the sum of their covalent radii plus 0.1 Å, and hollows of different stacking aren't told apart.", "search": "The learned potential PET-MAD began 18 scans and 40 guesses with the bonds half made, and refined the lowest, which it also tried at 24 other places. Another learned potential climbed from 32 copies of the lowest tops. DFT tried 3 of the lowest paths, and a lower one may exist. Moves between sites and conformers are taken to be faster than the step. One calculator jumped between all these structures, which is the likely cause of any warning on its trajectory's energy.", "known_errors": ["Against 15 barriers of small molecules on Ru, Rh, Ir and NiAl, derived from measurements (three are those of functionals that match molecular beams, one of them RPBE), the mean absolute error was 0.41 eV (46% of the mean size) in rev-vdW-DF2, 0.50 (55%) in r²SCAN+rVV10, 0.35 (39%) in optB88-vdW and 0.16 (18%) in RPBE. On average rev-vdW-DF2 put the 7 from the gas 0.56 eV (77%) too low, the 5 splittings on the surface 0.29 eV (31%) too low and the 3 recombinations 0.28 eV (22%) too high. In rev-vdW-DF2, 29 differences between them of over 0.2 eV (0.87 on average) were 58% off, and 86% had the right sign. So rev-vdW-DF2 missed our pass mark (0.2 eV and 25%, with differences under 50% off and 85% right in sign). RPBE met it. Trends between faces are barely tested. No measured case had a halogen, a precursor or a large ligand, or was on Mo or a silicide.", "A random 162 steps were searched again on PET-MAD alone, about three times as hard and from another seed. In rev-vdW-DF2 its top was over 0.1 eV lower (about 14% of a typical barrier) in 24, and that much higher in 11. Only 10 of the lower ones were converged saddles that lead to the products, and those were at most 0.5 eV lower.", "As a test of the program alone, VASP made r²SCAN+rVV10 single points on the same structures for 1099 steps of smaller fragments without spin. Its barriers differed from our DFT code's by a mean 0.004 eV (0.6% of their mean size), and by at most 0.03."], "outcome": "The top is a saddle that was converged on DFT's forces, with a negative curvature along its mode. DFT relaxations from its two sides gave the structures before and after it. Those could stop at 0.05 eV/Å, so either may be a shelf and no true minimum.", "top_above_the_reactants_eV": {"rev-vdW-DF2": 0.2, "r²SCAN+rVV10": 0.21, "optB88-vdW": 0.24, "RPBE": 0.32, "range": "0.12 eV, 49% of their mean size (0.04 eV without RPBE)"}, "reaction_energy_eV": {"rev-vdW-DF2": -0.07, "r²SCAN+rVV10": -0.14, "optB88-vdW": 0.09, "RPBE": 0.21, "range": "0.35 eV, 275% of their mean size (0.23 eV without RPBE)", "signs": "differ"}, "rates": {"about": "By transition-state theory, at kT/h over the highest in free energy of the top and the two sides, with no tunnelling, diffusion or count of equivalent paths. Where two fragments meet, a constant is per site, and is to be multiplied by both coverages. The adsorbate's atoms vibrate harmonically on a rigid slab, with imaginary modes and those under 50 cm⁻¹ raised to that, which understates the entropy of what is loosely bound.", "°C": [200, 300, 400], "forward": {"rev-vdW-DF2_zero_point_change_to_the_top_eV": -0.02, "rev-vdW-DF2_prefactor_over_the_top_at_300_°C_per_s": "3.8e+12", "log10_rate_constant_per_s": {"rev-vdW-DF2": [10.6, 11.0, 11.3], "r²SCAN+rVV10": [10.5, 10.9, 11.2], "optB88-vdW": [10.2, 10.7, 11.0], "RPBE": [9.4, 10.0, 10.4], "range": [1.2, 1.0, 0.9], "range_without_RPBE": [0.4, 0.3, 0.3]}}, "backward": {"rev-vdW-DF2_zero_point_change_to_the_top_eV": 0.0, "rev-vdW-DF2_prefactor_over_the_top_at_300_°C_per_s": "3.8e+12", "log10_rate_constant_per_s": {"rev-vdW-DF2": [9.7, 10.2, 10.6], "r²SCAN+rVV10": [8.8, 9.5, 9.9], "optB88-vdW": [11.0, 11.3, 11.5], "RPBE": [11.4, 11.6, 11.8], "range": [2.6, 2.1, 1.9], "range_without_RPBE": [2.2, 1.8, 1.6]}}}, "in_rev-vdW-DF2": {"apart": {"SiCl2I*": "Si to 1 Co; I to 1 Co", "Cl*": "Cl to 1 Co and 1 Si", "SiClI*": "Cl to 1 Co; Si to 2 Co and 1 Si; I to 1 Co and 1 Si"}, "along_the_path": {"before": {"eV_against_the_top_on_the_structures_mesh": -0.2, "parting_Si2–Cl3_Å": 2.12, "bonded": "Si to 1 Co; I to 1 Co"}, "top": {"eV_against_the_top_on_the_structures_mesh": 0.0, "parting_Si2–Cl3_Å": 2.79, "bonded": "Si to 1 Co; Cl to 1 Si; I to 1 Co"}, "after": {"eV_against_the_top_on_the_structures_mesh": -0.14, "parting_Si2–Cl3_Å": 3.75, "bonded": "Si to 1 Co and 1 Si; Cl to 1 Co and 1 Si; I to 1 Co"}}, "at_the_top": {"bonds_to_the_slab_Å": {"Si2–Co(s)": [2.12], "Cl3–Si(s)": [2.26], "I4–Co(s)": [2.62]}, "own_bonds_Å": {"Cl1–Si2": 2.07, "Si2–I4": 2.65}, "bader_charge_e": -0.39, "bader_charges_e": {"Cl1": -0.71, "Si2": 1.26, "Cl3": -0.67, "I4": -0.27}, "work_function_eV": {"clean": 4.79, "with_it": 4.93}, "d_band_centre_of_the_bonded_atoms_when_clean_eV": -1.05, "largest_move_of_a_slab_atom_Å": 0.14, "wavenumbers_cm-1": "95i 42 49 62 85 98 107 150 168 236 304 543", "structure_Å": "Cl1 0.00 0.00 3.90; Si2 -0.77 -0.32 2.00; Cl3 -2.85 1.53 2.21; I4 -2.52 -2.25 2.50; Co(s) -0.21 0.15 0.01; Si(s) -2.33 1.22 0.03; Co(s) -3.26 -2.86 0.06"}}, "run_times": ["a search for a fragment's poses with the learned potential PET-MAD (100 atoms): 369 s on 16 vCPUs (AMD EPYC).", "a search for a step's saddles with the learned potential PET-MAD (100 atoms): 1,088 s on 16 vCPUs (Intel Xeon).", "rev-vdW-DF2 search for a saddle and its ends in our DFT code, with the learned potential PET-MAD choosing the steps (100 atoms): 737 s on 16 vCPUs (AMD EPYC).", "rev-vdW-DF2 relaxation of a slab in our DFT code (96 atoms): 26 s on 16 vCPUs (AMD EPYC).", "rev-vdW-DF2 single point on a slab in our DFT code, with a search for lower electronic states, 3 runs (96 to 100 atoms): 18 to 471 s each on 16 vCPUs (AMD EPYC).", "r²SCAN+rVV10 single point on a slab in our DFT code, with a search for lower electronic states, 2 runs (96 to 100 atoms): 173 to 338 s each on 16 vCPUs (AMD EPYC, Intel Xeon).", "optB88-vdW single point on a slab in our DFT code, with a search for lower electronic states, 2 runs (96 to 100 atoms): 42 to 49 s each on 16 vCPUs (AMD EPYC).", "RPBE single point on a slab in our DFT code, with a search for lower electronic states, 2 runs (96 to 100 atoms): 36 to 52 s each on 16 vCPUs (AMD EPYC).", "searches for saddles and their ends with a learned potential, and not DFT (100 atoms): 25 s on one shared H100.", "rev-vdW-DF2 force constants of an adsorbate by finite differences in our DFT code (100 atoms): 356 s on 16 vCPUs (AMD EPYC)."]}